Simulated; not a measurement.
{"formula": "Ta2Co3Au2", "space_group": "R-3m", "property": "Bader charges", "method": {"name": "r²SCAN, with Bader's analysis of the density", "program": "our DFT code", "known_error": "In our tests on over 100 crystals, our DFT code's and VASP's mean charges of an element differed by 0.01 e in the median, and by about 0.3 e at most, in perchlorates, where our DFT code's match a calculation with all the electrons."}, "notes": ["Sites are numbered by element in the order of the structure's list, and are given only where an element's atoms differ by 0.05 e or more.", "A range is over the atoms of one site, which the magnetic order or its distortion makes unlike.", "A Bader charge is not an oxidation state: in a salt it's usually smaller, and in an alloy it also counts how the atoms share the space.", "Our own script averages the atoms' charges, and gives any maximum of the density on a bond between two like atoms of a non-metal or metalloid to those atoms.", "Electrons between the atoms, as in an electride, count as an atom's unless the density has a maximum there.", "The values leave out spin–orbit coupling.", "The remaining notes are on the crystal's structure and ground state.", "r²SCAN puts the magnetic metals Cr, Fe and Co too low in energy beside many of their compounds, so one that has been made can seem unstable, most of all where that element is among its competing phases.", "r²SCAN can give a metal moments that are too large, or that the real one lacks, and can choose the wrong order."], "caution": "The crystal's structure or ground state is in some doubt; see the notes after the results.", "values": {"mean_charges_e": {"Ta": 1.28, "Co": -0.4, "Au": -0.68}, "charges_of_unlike_sites_e": {"Co1": -0.14, "Co2": {"from": -0.57, "to": -0.49}}, "mean_basin_volumes_Å3": {"Ta": 13.8, "Co": 12.2, "Au": 20.5}}, "structure": {"cell": {"a": 4.274, "c": 19.97}, "sites": [["Ta", "6c", 0, 0, 0.3844], ["Co", "3a", 0, 0, 0], ["Co", "6c", 0, 0, 0.2618], ["Au", "6c", 0, 0, 0.1303]], "relaxed_in": "r²SCAN", "starting_structure": "a calculated one from the Alexandria database"}, "ground_state": {"method": "r²SCAN", "program": "our DFT code", "energy_above_hull_meV_per_atom": 63, "magnetic_order": "ferrimagnetic", "kind_of_order_is_decided_in_this_method": false}, "notes_on_the_results": {"notes": ["The remaining notes are on the crystal's structure and ground state.", "The magnetic order is undecided, since most of the net moment is that of Co spins, alone or in chains or layers, on which the other spins' couplings largely cancel, and no order was obtained that differs only in that these alternate.", "In its magnetic order, a distortion shifts atoms by up to 0.02 Å, which is averaged out in the structure that is given."]}, "run_times": {"this_property": ["Our DFT code, r²SCAN single point with Bader charges (7 atoms, 864 k-points, spin-polarised): 2.4 min on 4 vCPUs (AMD EPYC)."]}}